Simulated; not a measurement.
{"formula": "ScAuIn2", "space_group": "I4/mmm", "property": "relaxed structure and formation energy", "method": {"name": "r²SCAN", "program": "dft", "known_error": "On alloys and other crystals with few anions or none in our tests, it missed measured formation enthalpies by 0.05 eV per atom and volumes by 1.5% on average. Its competing phases and elements may have used any of our builds. Put on one zero, their energies agreed within 0.13 meV per atom in nine of ten, but about one magnetic run in fifty ended in another state."}, "notes": ["A learned potential took the relaxation's first steps, and DFT finished it. No distortion of lower symmetry was looked for, except any that an order of spins or orbitals brings, so the crystal may be unstable against one.", "The values with spin–orbit coupling rest on a further run, with no atom moved. All the others leave it out.", "The hull is built from a list of measured and predicted phases of these elements, in the same method. Most of those were relaxed by a learned potential and then loosely by DFT, which in a few left the potential's cell as it was.", "In our tests the cohesive energies of 22 transition metals missed by 0.4 eV per atom on average, and a compound carries its elements' errors in proportion.", "The states at the Fermi level are averaged over about 0.1 eV.", "A label such as In1 counts that element's sites, in the structure's order.", "The formation energy is relative to hcp Sc (ferromagnetic in r²SCAN, unlike the real metal; the moments lower that metal by about 40 meV per Sc atom), fcc Au and tetragonal In.", "Our list of phases has no other structure of this formula, so none was compared."], "values": {"formation_energy_eV_per_atom": -0.537, "energy_above_hull_meV_per_atom": 41, "cohesive_energy_eV_per_atom": 3.6, "band_gap_eV": 0.0, "states_at_fermi_level_per_eV_per_atom": 0.33, "unenhanced_sommerfeld_coefficient_mJ_per_K2_per_mol_of_atoms": 0.77, "density_g_per_cm3": 9.32, "volume_Å3_per_atom": 21.0, "magnetic_order": "none", "formation_energy_with_spin_orbit_eV_per_atom": -0.545, "band_gap_with_spin_orbit_eV": 0.0, "states_at_fermi_level_with_spin_orbit_per_eV_per_atom": 0.33, "dimensions_of_bonding": 3, "is_polar": false, "nearest_neighbours_Å": {"Au–In": 2.87, "Sc–Au": 2.96, "Sc–In": 3.13}, "neighbours": {"Sc": "4 Au at 2.96 Å and 8 In (4 at 3.13 and 4 at 3.23 Å)", "Au": "4 In at 2.87 Å, 4 Sc at 2.96 Å and 4 Au at 3.23 Å [distorted cuboctahedron]", "In1": "4 Sc at 3.13 Å and 8 In (4 at 3.23 and 4 at 3.24 Å) [cuboctahedron]", "In2": "4 Au at 2.87 Å, 4 Sc at 3.23 Å and 4 In at 3.24 Å"}, "lowest_mixture_of_other_formulas": [{"formula": "ScAuIn", "space_group": "P-62c", "share_of_atoms": 0.562, "formation_energy_eV_per_atom": -0.748, "structure_is_by_analogy": true}, {"formula": "ScIn3", "space_group": "Pm-3m", "share_of_atoms": 0.25, "formation_energy_eV_per_atom": -0.396, "structure_is_from": "the Materials Project"}, {"formula": "AuIn2", "space_group": "Fm-3m", "share_of_atoms": 0.188, "formation_energy_eV_per_atom": -0.312, "structure_is_from": "the Materials Project"}], "energy_above_that_mixture_meV_per_atom": 41}, "structure": {"cell": {"a": 4.563, "c": 16.142}, "sites": [["Sc", "4e", 0, 0, 0.1331], ["Au", "4d", 0, 0.5, 0.25], ["In", "4c", 0, 0.5, 0], ["In", "4e", 0, 0, 0.3576]], "relaxed_in": "r²SCAN", "before_relaxation": {"source": "a calculated one from the Alexandria database", "space_group": "I4/mmm", "cell": {"a": 4.6, "c": 16.229}, "sites": [["Sc", "4e", 0, 0, 0.1326], ["Au", "4d", 0, 0.5, 0.25], ["In", "4c", 0, 0.5, 0], ["In", "4e", 0, 0, 0.358]]}}, "notes_on_the_results": {"notes": ["No lower state came from starting with parallel spins."]}, "run_times": {"relaxation_and_ground_state": ["The learned potential PET-MAD, first guess at the structure, which DFT may not use (8 atoms): 13 s on 4 vCPUs (Intel Xeon).", "r²SCAN single point, 5 runs (8 atoms): from 7 s (243 k-points, light settings) to 14 s (512 k-points) on 4 vCPUs (AMD EPYC), summing to 51 s.", "r²SCAN relaxation (8 atoms, 243 k-points, 5 steps): 14 s on 4 vCPUs (AMD EPYC).", "r²SCAN relaxation (8 atoms, 512 k-points, 4 steps): 9 s on 16 vCPUs (AMD EPYC).", "r²SCAN single point with band energies (8 atoms, 288 k-points, bands at 128 k-points): 16 s on 4 vCPUs (AMD EPYC).", "r²SCAN single point with density of states (8 atoms, 147 k-points, 1,176-point k-mesh for the density of states): 15 s on 4 vCPUs (AMD EPYC).", "r²SCAN+SOC single point with density of states (8 atoms, 147 k-points, 1,176-point k-mesh for the density of states): 19 s on 16 vCPUs (AMD EPYC).", "Together these used 15 vCPU-minutes."]}}